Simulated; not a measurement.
{"formula": "LaCuSnSe3", "space_group": "P2_1/m", "property": "effective masses", "method": {"name": "r²SCAN+rVV10 without spin–orbit coupling or phonons, as the bare bands' conductivity masses, averaged over each edge's carriers at 300 K", "program": "Our DFT code and BoltzTraP2 26.3.1", "known_error": "In our tests against HSE06 with spin–orbit coupling, r²SCAN's mean masses were 8% off for the electrons of 12 semiconductors and 13% off for the holes of nine, which were mostly too light."}, "notes": ["A carrier's mass is the harmonic mean over directions.", "The distance to the next band is the least at one k-point, among the states within 0.1 eV of the edge.", "Spin–orbit coupling on its heavy atoms can change the masses markedly.", "Coordinates of k are in the reciprocal axes of the conventional cell.", "The remaining notes are on the crystal's structure and ground state.", "r²SCAN+rVV10 puts Cu's and Ag's filled d levels too high, so such a compound's gap is typically 0.6 to 1.1 eV too narrow, and can close."], "values": {"electron_mass_mₑ": 0.81, "electron_masses_by_direction_mₑ": {"along b": 0.57, "at 8° from [101]": 0.63, "at 7° from [10−1]": 2.8}, "electron_density_of_states_mass_mₑ": 1.2, "effective_density_of_conduction_states_at_300_K_per_cm3": 3.1e+19, "conduction_bottom_at": "Γ", "distance_to_the_next_conduction_band_eV": 0.28, "hole_mass_mₑ": 0.86, "hole_masses_by_direction_mₑ": {"at 15° from [10−1]": 0.74, "along b": 0.89, "at 14° from [101]": 0.99}, "hole_density_of_states_mass_mₑ": 1.3, "effective_density_of_valence_states_at_300_K_per_cm3": 3.5e+19, "valence_top_at": "near k = (0.4, 0, 0.22)", "distance_to_the_next_valence_band_eV": 0.05}, "structure": {"cell": {"a": 8.808, "b": 4.034, "c": 8.862, "beta": 98.77}, "sites": [["La", "2e", 0.1564, 0.25, 0.2265], ["Cu", "2e", 0.0739, 0.25, 0.575], ["Sn", "2e", 0.6496, 0.25, 0.1636], ["Se", "2e", 0.1046, 0.25, 0.8619], ["Se", "2e", 0.6023, 0.25, 0.8438], ["Se", "2e", 0.7924, 0.25, 0.51]], "relaxed_in": "r²SCAN+rVV10", "starting_structure": "a calculated one from the Alexandria database"}, "ground_state": {"method": "r²SCAN+rVV10", "program": "our DFT code", "energy_above_hull_meV_per_atom": 76, "magnetic_order": "none"}, "repeats": [{"of": "a calculation of effective masses", "report": ["Carrier masses, on the structure that our DFT code relaxed, by BoltzTraP2 on VASP's bands in r²SCAN+rVV10 without spin–orbit coupling, whose gap is 1.19 eV. They are averaged over the carriers in all of a band edge's valleys at 300 K, with one relaxation time. Below, k is in the reciprocal axes of the conventional cell.", "Electrons, whose edge lies at Γ: 0.57 mₑ along b, 0.64 at 8° from [101] and 2.81 at 8° from [10−1], with a harmonic mean of 0.81. Their density-of-states mass, with all bands and valleys, is 1.16 mₑ. At the edge's own wavevector, the next band lies 0.45 eV higher. Among the states within 0.1 eV of the edge, that vertical distance falls to about 0.26 eV.", "Holes, whose edge lies at a point near k = (0.4, 0, 0.22): 0.75 mₑ at 14° from [10−1], 0.90 along b and 1.00 at 14° from [101], with a harmonic mean of 0.87. Their density-of-states mass, with all bands and valleys, is 1.27 mₑ. At the edge's own wavevector, the next band lies 0.17 eV lower. Among the states within 0.1 eV of the edge, that vertical distance falls to about 0.05 eV.", "Each run chooses its own uniform k-mesh, which here has 150 points, so part of any difference from another run may be the mesh's."], "run_times": {"this_calculation": ["BoltzTraP2, band interpolation and Boltzmann transport (12 atoms, 5 bands, 638 irreducible k-points): 21 s on 4 vCPUs (AMD EPYC)."]}}], "run_times": {"this_property": ["Our DFT code, r²SCAN+rVV10 single point with band energies, 6 runs (12 atoms, 36 k-points): from 11 s (bands at 48 k-points) to 27 s (bands at 250 k-points) on 16 vCPUs (AMD EPYC), summing to 2.2 min.", "Our DFT code, r²SCAN+rVV10 single point with band energies (12 atoms, 36 k-points, bands at 2 k-points): 12 s on 4 vCPUs (AMD EPYC).", "BoltzTraP2, band interpolation and Boltzmann transport (12 atoms, 5 bands, 626 irreducible k-points): 17 s on 4 vCPUs (AMD EPYC).", "Together these used 37 vCPU-minutes."]}}